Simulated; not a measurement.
{"formula": "AgPO3", "space_group": "P2_1/c", "property": "effective masses", "method": {"name": "r²SCAN without spin–orbit coupling or phonons, as the bare bands' conductivity masses, averaged over each edge's carriers at 300 K", "program": "The DFT code and BoltzTraP2 26.3.1", "known_error": "We have no test on bands as narrow as its holes', whose masses depend strongly on the functional, and whose real carriers often hop as small polarons, while in our tests the electrons' masses of 12 semiconductors were 8% off HSE06's."}, "notes": ["A carrier's mass is the harmonic mean over directions.", "The distance to the next band is the least at one k-point, among the states within 0.1 eV of the edge.", "Coordinates of k are in the reciprocal axes of the conventional cell.", "The remaining notes are on the crystal's structure and ground state.", "A crystal with this formula and space group has been made, but this one began from another, predicted structure, and needn't have the same arrangement of atoms.", "r²SCAN puts Cu's and Ag's filled d levels too high, so such a compound's gap is typically 0.8 to 1.5 eV too narrow, and can close."], "caution": "The crystal's structure or ground state is in some doubt; see the notes after the results.", "structure": {"cell": {"a": 5.826, "b": 4.278, "c": 11.271, "beta": 109.72}, "sites": [["Ag", "4e", 0.1685, 0.1391, 0.4221], ["P", "4e", 0.3563, 0.6277, 0.6709], ["O", "4e", 0.1174, 0.0072, 0.1679], ["O", "4e", 0.3841, 0.7743, 0.5564], ["O", "4e", 0.4335, 0.6309, 0.2868]], "relaxed_in": "r²SCAN", "starting_structure": "a calculated one from the Materials Project"}, "values": {"electron_mass_mₑ": 0.57, "electron_masses_by_direction_mₑ": {"at 28° from the normal to the bc plane": 0.5, "along b": 0.53, "at 6° from [10−1]": 0.69}, "electron_density_of_states_mass_mₑ": 0.56, "effective_density_of_conduction_states_at_300_K_per_cm3": 1.1e+19, "conduction_bottom_at": "Γ", "distance_to_the_next_conduction_band_eV": 1.13, "hole_mass_mₑ": 4.0, "hole_masses_by_direction_mₑ": {"at 11° from a": 1.6, "at 11° from the normal to the ab plane": 11, "along b": 39}, "hole_density_of_states_mass_mₑ": 7.3, "effective_density_of_valence_states_at_300_K_per_cm3": 4.9e+20, "valence_top_at": "zone-boundary point k = (0.5, 0, 0)", "distance_to_the_next_valence_band_eV": 0.0}, "ground_state": {"method": "r²SCAN", "program": "dft", "energy_above_hull_meV_per_atom": 14, "magnetic_order": "none"}, "notes_on_the_results": {"notes": ["The remaining notes are on the crystal's structure and ground state.", "The crystal's relaxation moved far from the starting structure.", "The crystal lies 14 meV per atom above another structure of this formula, a measured one (COD 2229539) in space group P2_1/c too but with its atoms arranged differently."]}, "run_times": {"this_property": ["r²SCAN single point with band energies, 5 runs (20 atoms, 36 k-points): from 10 s (bands at 66 k-points) to 29 s (bands at 320 k-points) on 16 vCPUs, summing to 1.9 min.", "BoltzTraP2, band interpolation and Boltzmann transport (20 atoms, 4 bands, 581 irreducible k-points): 7 s on 4 vCPUs (AMD EPYC).", "Together these used 31 vCPU-minutes."]}}